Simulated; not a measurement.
{"material": "amorphous Si₈₂Ca₁₈ oxynitride with 73% N", "family": "silicate glasses and oxynitrides", "design": {"base": "Si", "second": "Ca", "second_percent": 18, "third": null, "third_percent": 0, "fourth": null, "fourth_percent": 0, "nitrogen": 73}, "nominal_atomic_percent": {"Ca": 7.71, "N": 41.71, "O": 15.43, "Si": 35.14}, "method": "One cell of this glass, which learned potentials quenched from the melt and DFT then relaxed. One cell's values scatter about the glass's. Springs kept the hot anions from pairing. So fast a quench leaves more disorder than a real glass has, and the composition may really crystallise or unmix. VASP then calculated the cells in r²SCAN+rVV10 at one k-point, without spin. A cell counts as relaxed if no force is over 0.15 eV/Å. A learned potential proposes how the ions follow a strain or a field, and directions in which it slides are pinned. That can leave one cell's modulus a fifth too high. The moduli are Voigt's averages, an upper bound. Neighbours are counted within 1.32 times the cation's usual distance to its three nearest anions, and their means are over the cations. The mean bond length averages each kind of bond's median. The formation energy is from the elements' crystals and molecules, whose runs had their own cutoff and k-meshes, with no correction. The electrons' responses are plain r²SCAN's. The spectrum is of independent electrons on a finer mesh, with the empty bands raised by HSE06's shift. Tauc's line is fitted where α is 30,000 to 200,000 per cm, and no gap is given where it ends well below the cells' lowest transitions. The index is at 633 nm, from ε∞ in a finite field, with that spectrum's dispersion.", "check_against_measurements": {"summary": "Against measurements on dense films and bulk glasses of oxides and oxynitrides, this method's mean error, and its root-mean-square error in a change, were: density 1% low and 5% (45 cases); Young's modulus 18% low and 21% (29 cases); index 1% high and 3% (34 cases); dielectric constant κ 3% low and 37% (76 cases); Tauc gap 13% low and 23% (31 cases, and 1 with no value). Over amorphous materials of all sorts, they were 1% high and 2% for 50 bond lengths, and 1% high and 13% for 53 coordination numbers. No formation energy or thermal conductivity was compared.", "properties": {"density": {"bar": "met", "least_change_taken_as_resolved": "12%"}, "Young's modulus": {"bar": "missed, with an error in a change of 21% (23% among films), against a bar of 11% and 64% for predicting no change", "least_change_taken_as_resolved": "26%"}, "refractive index": {"bar": "missed, with an error in a change of 4.1% among films, against a bar of 3.5% and 19% for predicting no change", "least_change_taken_as_resolved": "7%"}, "dielectric constant κ": {"bar": "missed, with an error in a change of 37% (45% among films), against a bar of 15% and 90% for predicting no change", "least_change_taken_as_resolved": "45%"}, "Tauc gap": {"bar": "missed, with an error in a change of 23%, against a bar of 9% and 39% for predicting no change", "least_change_taken_as_resolved": "26%"}, "mean bond length": {"bar": "missed, with an error in a change of 2.7% among films, against a bar of 2% and 22% for predicting no change", "least_change_taken_as_resolved": "4%"}, "mean coordination number": {"bar": "missed, with an error in a change of 13% (15% among films), against a bar of 10% and 69% for predicting no change", "least_change_taken_as_resolved": "17%"}}}, "atoms_in_the_cell": {"Ca": 8, "N": 42, "O": 15, "Si": 35}, "density_g_per_cm3": 3.025, "youngs_modulus_gpa": 188.814, "mean_coordination": 4.488, "mean_bond_length_angstrom": 1.938, "formation_energy_ev_per_atom": -1.658, "static_dielectric_constant": 9.73, "refractive_index": 1.948, "tauc_gap_ev": 4.621, "bulk_modulus_gpa": 133.866, "shear_modulus_gpa": 74.635, "electronic_dielectric_constant": 3.691, "hse06_gap_between_levels_at_gamma_ev": 4.181, "failures": [], "structure_from_the_learned_potential": {"cubic_cell_side_angstrom": 10.548, "positions_angstrom": {"Ca": [[6.496, 10.53, 6.213], [1.577, 7.465, 1.243], [0.994, 1.279, 3.222], [4.562, 2.663, 8.159], [7.065, 6.925, 7.581], [9.154, 5.361, 10.415], [6.272, 4.155, 2.044], [5.448, 8.515, 3.888]], "N": [[4.768, 6.615, 10.061], [8.394, 9.444, 8.997], [8.086, 7.296, 3.826], [8.746, 1.698, 4.247], [10.116, 9.144, 5.195], [8.502, 8.328, 1.228], [4.567, 3.149, 4.093], [0.461, 9.378, 2.457], [8.892, 0.511, 1.633], [9.228, 3.327, 6.119], [10.413, 2.844, 1.887], [4.449, 0.769, 10.287], [3.46, 4.695, 9.041], [4.281, 6.91, 7.351], [9.971, 4.531, 4.074], [4.487, 9.265, 5.923], [5.854, 6.514, 5.086], [4.016, 4.882, 1.486], [7.175, 4.224, 4.301], [1.944, 10.029, 4.72], [8.452, 1.196, 7.266], [3.128, 5.709, 5.08], [9.894, 1.294, 9.802], [1.954, 4.014, 3.042], [6.242, 1.27, 2.155], [2.09, 0.341, 10.257], [0.521, 4.729, 9.063], [0.705, 5.813, 6.462], [1.967, 8.184, 6.53], [6.165, 9.296, 0.108], [0.421, 9.838, 8.026], [0.047, 9.194, 10.425], [7.663, 3.808, 8.497], [8.465, 5.868, 6.129], [3.59, 8.724, 0.807], [5.648, 3.62, 10.324], [7.467, 9.895, 3.992], [2.28, 3.058, 0.16], [3.424, 1.173, 6.451], [0.589, 1.113, 6.132], [7.055, 1.254, 9.687], [3.36, 1.923, 2.035]], "O": [[3.615, 9.206, 8.576], [6.505, 2.464, 6.236], [10.012, 7.153, 8.534], [7.524, 7.032, 9.73], [5.043, 4.408, 6.41], [4.483, 0.352, 3.99], [7.654, 8.649, 6.263], [2.034, 6.927, 8.931], [1.29, 7.336, 4.036], [5.967, 7.429, 1.921], [2.042, 3.292, 5.533], [8.222, 3.118, 0.533], [0.272, 5.615, 1.559], [7.832, 5.65, 1.708], [2.052, 2.634, 8.101]], "Si": [[4.705, 1.65, 3.034], [7.911, 2.893, 7.191], [8.714, 3.414, 4.372], [6.032, 0.48, 0.34], [7.642, 8.529, 10.264], [0.816, 8.933, 3.988], [8.496, 0.631, 8.924], [5.077, 7.959, 0.595], [3.05, 1.558, 0.379], [1.789, 6.782, 5.516], [0.294, 4.352, 2.558], [0.594, 0.103, 9.592], [9.872, 5.065, 5.776], [9.447, 2.001, 0.847], [9.548, 1.562, 5.931], [0.73, 6.128, 8.197], [4.569, 4.896, 10.447], [7.102, 3.013, 9.849], [3.499, 10.497, 5.3], [3.459, 9.828, 10.08], [9.744, 9.498, 1.383], [2.916, 3.664, 1.674], [7.681, 7.164, 2.168], [1.91, 3.851, 9.232], [7.432, 6.016, 4.823], [9.978, 8.73, 8.877], [3.575, 8.492, 7.088], [7.827, 0.65, 3.023], [0.84, 9.761, 6.295], [4.577, 5.956, 5.953], [2.923, 4.096, 4.434], [2.0, 2.028, 6.568], [3.593, 6.387, 8.824], [5.819, 3.576, 5.201], [8.429, 8.739, 4.849]]}}, "structure_relaxed_by_dft": {"cubic_cell_side_angstrom": 10.538, "positions_angstrom": {"Ca": [[6.492, 10.526, 6.223], [1.567, 7.471, 1.251], [0.996, 1.309, 3.247], [4.553, 2.66, 8.156], [7.057, 6.927, 7.566], [9.129, 5.36, 10.395], [6.285, 4.117, 2.033], [5.479, 8.488, 3.908]], "N": [[4.75, 6.608, 10.063], [8.375, 9.428, 8.985], [8.066, 7.292, 3.823], [8.751, 1.696, 4.236], [10.111, 9.135, 5.178], [8.494, 8.308, 1.218], [4.56, 3.146, 4.086], [0.463, 9.388, 2.44], [8.875, 0.508, 1.619], [9.229, 3.329, 6.105], [10.37, 2.852, 1.898], [4.445, 0.769, 10.3], [3.44, 4.69, 9.048], [4.268, 6.897, 7.353], [9.968, 4.54, 4.065], [4.492, 9.248, 5.92], [5.856, 6.499, 5.108], [4.03, 4.868, 1.502], [7.171, 4.217, 4.299], [1.955, 10.024, 4.698], [8.456, 1.197, 7.255], [3.124, 5.711, 5.074], [9.885, 1.301, 9.789], [1.947, 4.004, 3.041], [6.245, 1.269, 2.151], [2.093, 0.345, 10.227], [0.506, 4.717, 9.05], [0.708, 5.816, 6.458], [1.97, 8.191, 6.522], [6.15, 9.293, 0.105], [0.417, 9.828, 8.011], [0.045, 9.189, 10.408], [7.674, 3.812, 8.487], [8.464, 5.862, 6.125], [3.583, 8.716, 0.817], [5.636, 3.609, 10.305], [7.463, 9.893, 3.99], [2.267, 3.055, 0.175], [3.424, 1.166, 6.443], [0.597, 1.108, 6.12], [7.036, 1.252, 9.659], [3.357, 1.917, 2.042]], "O": [[3.626, 9.192, 8.578], [6.505, 2.466, 6.229], [9.992, 7.142, 8.525], [7.497, 7.016, 9.717], [5.022, 4.394, 6.412], [4.512, 0.348, 3.994], [7.642, 8.654, 6.256], [2.02, 6.922, 8.93], [1.29, 7.333, 4.02], [5.968, 7.424, 1.921], [2.039, 3.295, 5.538], [8.2, 3.113, 0.526], [0.283, 5.615, 1.535], [7.822, 5.63, 1.707], [2.056, 2.622, 8.102]], "Si": [[4.709, 1.645, 3.031], [7.911, 2.891, 7.181], [8.715, 3.413, 4.355], [6.032, 0.487, 0.351], [7.62, 8.515, 10.25], [0.821, 8.934, 3.968], [8.485, 0.627, 8.913], [5.066, 7.95, 0.598], [3.039, 1.555, 0.386], [1.789, 6.788, 5.51], [0.292, 4.36, 2.55], [0.594, 0.105, 9.576], [9.871, 5.063, 5.77], [9.431, 2.0, 0.839], [9.545, 1.56, 5.916], [0.722, 6.118, 8.191], [4.561, 4.887, 10.445], [7.088, 3.01, 9.825], [3.509, 10.482, 5.289], [3.463, 9.821, 10.078], [9.728, 9.489, 1.374], [2.918, 3.659, 1.681], [7.675, 7.15, 2.164], [1.897, 3.839, 9.232], [7.43, 6.005, 4.821], [9.961, 8.723, 8.863], [3.578, 8.481, 7.087], [7.82, 0.651, 3.016], [0.842, 9.749, 6.287], [4.565, 5.95, 5.957], [2.917, 4.097, 4.431], [2.001, 2.024, 6.565], [3.579, 6.38, 8.826], [5.807, 3.576, 5.195], [8.425, 8.735, 4.84]]}}, "run_times": ["melt and quench on the learned potential PET-MAD-S 1.6 (with VASP's single points, to correct its pressure), 6 runs (98 to 101 atoms): 3,127 to 6,539 s each on 4 vCPUs (AMD EPYC, Intel Xeon).", "r²SCAN+rVV10 relaxation in VASP, 6 runs (98 to 101 atoms): 208 to 430 s each on 16 vCPUs (AMD EPYC, Intel Xeon).", "r²SCAN response to a field in VASP, 4 runs (100 to 101 atoms): 634 to 954 s each on 16 vCPUs (AMD EPYC, Intel Xeon).", "r²SCAN+rVV10 force constants in VASP, 4 runs (100 to 101 atoms): 380 to 786 s each on 16 vCPUs (AMD EPYC, Intel Xeon).", "r²SCAN+rVV10 elastic constants in VASP, 6 runs (98 to 101 atoms): 723 to 934 s each on 16 vCPUs (AMD EPYC).", "HSE06 levels in VASP, 4 runs (100 to 101 atoms): 120 to 195 s each on 16 vCPUs (AMD EPYC, Intel Xeon).", "r²SCAN optical spectrum in VASP, 4 runs (100 to 101 atoms): 455 to 483 s each on 16 vCPUs (AMD EPYC, Intel Xeon)."]}